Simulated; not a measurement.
{"formula": "BiRhO3", "space_group": "Cmcm", "property": "refractive index and optical absorption", "method": {"name": "r²SCAN by independent particles, moved to HSE06's gap, without excitons, local fields, phonons or spin–orbit coupling", "program": "dft", "known_error": "In our tests on 54 crystals with direct gaps over 1.2 eV, it missed the refractive index measured below the gap by 3% on average, while Abbe numbers were about a quarter too high, and absorption near the edge was often only half the measured."}, "notes": ["If p, d or f levels of Bi form a band edge, spin–orbit coupling mixes them, which can brighten a weak or forbidden transition, though not one that parity forbids.", "The onsets share the error of HSE06's gap. In our tests on 13 compounds of Ru, Rh or Os without moments, to which it gave under 2.3 eV, HSE06's gap was always wider than the measured one, by 0.35 eV on average.", "Coordinates of k are in the reciprocal axes of the conventional cell."], "caution": "The crystal's structure or ground state is in some doubt; see the notes after the results.", "structure": {"cell": {"a": 3.274, "b": 9.931, "c": 7.494}, "sites": [["Bi", "4c", 0, 0.2615, 0.25], ["Rh", "4a", 0, 0, 0], ["O", "4c", 0, 0.9196, 0.25], ["O", "8f", 0, 0.3715, 0.5292]], "relaxed_in": "r²SCAN", "starting_structure": "a guess, made by putting other elements into another crystal's structure, and relaxing or resizing it with learned potentials"}, "values": {"refractive_index_at_long_wavelengths": 2.9, "electronic_permittivity": 8.4, "refractive_index_at_589_nm": 3.26, "refractive_index_at_589_nm_by_polarisation": {"along a": 3.43, "along b": 3.2, "along c": 3.14}, "birefringence_at_long_wavelengths": 0.198, "birefringence_at_589_nm": 0.293, "abbe_number": null, "onset_of_direct_absorption_at_1_per_μm_eV": 2.32, "onset_above_band_gap_eV": 0.35, "onset_of_direct_absorption_at_10_per_μm_eV": 2.52, "direct_absorption_at_589_nm_per_μm": 0, "efficiency_of_an_ideal_solar_cell_0.5_μm_thick_by_direct_absorption_percent": 13.1}, "ground_state": {"method": "r²SCAN", "program": "dft", "energy_above_hull_meV_per_atom": 1, "magnetic_order": "none"}, "notes_on_the_results": {"notes": ["Every transition is moved up by 1.12 eV, which makes the least direct gap 2.32 eV, as in HSE06. The band gap in HSE06 is 1.98 eV, and without phonons nothing is absorbed between the two.", "The transition across r²SCAN's least direct gap, at a point near k = (0.47, 0.24, 0), is weak: its Kane energy 2|p|²/m is 0.38 eV, as a mean over polarisations (0.30 along a, 0.85 along b and 0.00 along c). No transition at that point up to 3.0 eV higher has a mean Kane energy of 1 eV.", "The polarisations' onsets lie close together: their spread, from where one reaches 1 per μm to where all do, is 0.07 eV.", "Up to 9 eV, the mean ε₂, smoothed by 0.1 eV, has peaks of 7.2 at 3.5 eV and 12 at 5.8 eV.", "The mean index rises by 0.3600 from 656 to 486 nm, for an Abbe number of 6.3, which doesn't count, since the crystal absorbs at or near those wavelengths.", "Sunlight (AM1.5G) offers 15.1 mA/cm² above the band gap of 1.98 eV, of which a film 500 nm thick on a mirror, with no reflection at its front, absorbs 8.6 by direct transitions. With only the radiative loss of a perfect absorber with that gap, a film's efficiency would be 13.1%. With so indirect a gap a real film also absorbs with a phonon's help, as silicon does, and could be far more efficient.", "Spin–orbit coupling, which is left out, narrows the band gap by 0.08 eV, but hardly changes the least direct one.", "The remaining notes are on the crystal's structure and ground state.", "In our tests on compounds of Rh, Ir, Pd, Pt or Au with oxygen or a halogen, so narrow a gap in r²SCAN was typically 45 to 65% narrower than HSE06's, which may itself be too wide."]}, "run_times": {"this_property": ["HSE06 single point with band energies (10 atoms, 144 k-points, bands at 6 k-points): 22 s on 16 vCPUs (AMD EPYC).", "r²SCAN single point with independent-particle optics (10 atoms, 288 k-points, 144-point k-mesh for the optics, 89 bands, k·p interpolation between the k-points): 50 s on 4 vCPUs (AMD EPYC).", "r²SCAN single point with independent-particle optics (10 atoms, 288 k-points, 1 k-point for the optics, 24 empty bands): 14 s on 4 vCPUs (AMD EPYC).", "Together these used 10 vCPU-minutes."]}}